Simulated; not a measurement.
{"formula": "AlCrAsO6", "space_group": "P-31c", "property": "relaxed structure and formation energy", "method": {"name": "r²SCAN+U (U = 1 eV on Cr)", "program": "dft", "known_error": "On oxides and halides with a U in our tests, it missed measured formation enthalpies by 0.03 eV per atom and volumes by 1% on average. Its competing phases and elements may have used one too. Put on one zero, their energies agreed within 0.13 meV per atom in nine of ten, but about one magnetic run in fifty ended in another state."}, "notes": ["A learned potential took the relaxation's first steps, and DFT finished it. No distortion of lower symmetry was looked for, except any that an order of spins or orbitals brings, so the crystal may be unstable against one.", "The hull is built from a list of measured and predicted phases of these elements, in the same method. Most of those were relaxed by a learned potential and then loosely by DFT, which in a few left the potential's cell as it was.", "The energies of the metals with a U, and of O₂, F₂ and Cl₂, each have a shift that is fitted to measured formation enthalpies.", "The states at the Fermi level are averaged over about 0.1 eV.", "The formation energy is relative to fcc Al, Cr's fitted energy, black As (not its usual form) and O₂'s fitted energy.", "Our list of phases has no other structure of this formula, so none was compared.", "r²SCAN+U can choose the wrong magnetic order, or give one to a crystal that really has none."], "caution": "Some of these results are doubtful; see the notes after them.", "structure": {"cell": {"a": 4.753, "c": 8.381}, "sites": [["Al", "2c", "1/3", "2/3", 0.25], ["Cr", "2b", 0, 0, 0], ["As", "2d", "2/3", "1/3", 0.25], ["O", "12i", 0.0081, 0.3466, 0.6314]], "relaxed_in": "r²SCAN+U (U = 1 eV on Cr)", "before_relaxation": {"source": "a calculated one from the Alexandria database", "space_group": "P-31c", "cell": {"a": 4.844, "c": 8.521}, "sites": [["Al", "2c", "1/3", "2/3", 0.25], ["Cr", "2b", 0, 0, 0], ["As", "2d", "2/3", "1/3", 0.25], ["O", "12i", 0.0064, 0.3489, 0.6321]]}}, "values": {"formation_energy_eV_per_atom": -2.11, "energy_above_hull_meV_per_atom": 98, "band_gap_eV": 0.0, "states_at_fermi_level_per_eV_per_atom": 0.22, "unenhanced_sommerfeld_coefficient_mJ_per_K2_per_mol_of_atoms": 0.52, "density_g_per_cm3": 5.06, "volume_Å3_per_atom": 9.11, "magnetic_order": "ferromagnetic", "kind_of_order_is_decided_in_this_method": true, "net_moment_μB_per_formula_unit": 2.0, "dimensions_of_bonding": 3, "is_polar": false, "nearest_neighbours_Å": {"As–O": 1.83, "Al–O": 1.88, "Cr–O": 1.97}, "neighbours": {"Al": "6 O at 1.88 Å [AlO₆ octahedron, angles 83 to 95°]", "Cr": "6 O at 1.97 Å [CrO₆ octahedron]", "As": "6 O at 1.83 Å [AsO₆ octahedron, angles 86 to 93°]", "O": "1 As at 1.83 Å, 1 Al at 1.88 Å and 1 Cr at 1.97 Å"}, "shortest_distances_of_other_pairs_Å": {"Al–Cr": 3.45}, "lowest_mixture_of_other_formulas": [{"formula": "AlAsO4", "space_group": "P3_121", "share_of_atoms": 0.667, "formation_energy_eV_per_atom": -2.274, "structure_is_from": "the Materials Project"}, {"formula": "CrO2", "space_group": "P4_2/mnm", "share_of_atoms": 0.333, "formation_energy_eV_per_atom": -2.077, "structure_is_from": "the Materials Project"}], "energy_above_that_mixture_meV_per_atom": 98}, "notes_on_the_results": {"notes": ["Through its 6 O, Al shares edges with 3 As, and corners with 6 Cr. Through its 6 O, Cr shares corners with 6 Al and 6 As. Through its 6 O, As shares edges with 3 Al, and corners with 6 Cr.", "The Cr ions lie on a symmetry axis and, by a rough count from the net moment, may have their d level partly filled, and no run started from a Jahn–Teller distortion that alternates from ion to ion. So r²SCAN+U could have missed a gap that needs such a distortion, or an order of the orbitals or charges.", "Occupations of the d shells' natural orbitals, out of 1 for each spin, with U = 1 eV on Cr: Cr, majority 0.95 × 2, 0.77, 0.33 × 2 and minority 0.26 × 2, 0.12, 0.09 × 2.", "The electrons with a U may settle in several states, and this is the lowest that a search found in this cell.", "It has no gap, as the valence and conduction bands overlap, by at least 0.37 eV.", "The crystal comes out as a metal with its U, which suits insulators: a U favours moments, and an order of charges or orbitals that would open a gap can be missed."]}, "run_times": {"relaxation_and_ground_state": ["The learned potential PET-OMat, first guess at the structure, which DFT may not use (18 atoms): 10 s on 4 vCPUs (AMD EPYC).", "r²SCAN+U single point, 15 runs (18 atoms): from 10 s (196 k-points, light settings) to 25 s (75 k-points, spin-polarised) on 4 vCPUs (AMD EPYC), summing to 4.0 min.", "r²SCAN+U single point, 11 runs (spin-polarised): from 8 s (18 atoms, 196 k-points, light settings) to 5.0 min (72 atoms, 192 k-points) on 16 vCPUs (AMD EPYC), summing to 10 min.", "r²SCAN+U search for the lowest filling of the orbitals, 2 runs (18 atoms, 18 k-points, spin-polarised, light settings): 8 to 9 s each on 4 vCPUs (AMD EPYC).", "r²SCAN+U relaxation, 4 runs (spin-polarised): from 19 s (18 atoms, 320 k-points, 5 steps) to 2.2 min (72 atoms, 64 k-points, 5 steps) on 16 vCPUs (AMD EPYC), summing to 4.4 min.", "r²SCAN+U single point with band energies, 5 runs (18 atoms, 768 k-points, spin-polarised): from 20 s (bands at 38 k-points) to 50 s (bands at 474 k-points) on 16 vCPUs (AMD EPYC), summing to 2.4 min.", "Together these used 4.8 vCPU-hours."]}}